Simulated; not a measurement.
{"formula": "PbCd2NpO6", "space_group": "R3", "property": "relaxed structure and formation energy", "method": {"name": "r²SCAN", "program": "dft", "known_error": "On compounds of Pa to Cm in our tests, with or without rVV10, it missed over 50 measured formation enthalpies by 0.07 to 0.08 eV per atom and 147 volumes by 2.2% on average."}, "notes": ["A learned potential took the relaxation's first steps, and DFT finished it. No distortion of lower symmetry was looked for, except any that an order of spins or orbitals brings, so the crystal may be unstable against one.", "The values with spin–orbit coupling rest on a further run, with no atom moved and the spins started along c. All the others leave it out. With Pa to Cm we haven't tested the coupling's effect on the formation energy against measurement, and it can differ much between functionals and between programs.", "The hull is built from a list of measured and predicted phases of these elements, in the same method. Most of those were relaxed by a learned potential and then loosely by DFT, which in a few left the potential's cell as it was.", "In our tests the cohesive energies of Th to Cm missed by up to 1 eV per atom.", "Without spin–orbit coupling, which lowers free atoms of Tl, Pb, Bi and Po, the cohesive energy is too high.", "A label such as Cd1 counts that element's sites, in the structure's order.", "The formation energy is relative to fcc Pb, hcp Cd, α-Np and O₂ molecules.", "Our list of phases has no other structure of this formula, so none was compared.", "A partly filled 5f shell has several states in r²SCAN, and a calculation can end in one that is up to 0.1 eV per atom above the lowest, with another gap and another ranking of the magnetic orders.", "The moments on neptunium are the spins alone, without the orbital moment, which opposes the spin and is usually as large or larger. The real moments on neptunium, and their order, may be quite different, or they may vanish.", "Neptunium has no stable isotope, so this crystal is radioactive.", "Its gap is called direct or indirect in the zone of the magnetic cell, which is twice as large as the crystal's primitive cell and folds its bands. r²SCAN puts the filled 5f levels of neptunium too high and the empty ones too low, so the real gap may be much wider than r²SCAN's, as it was by 1.5 to 2 eV in our tests of three dioxides.", "With spin–orbit coupling a gap in r²SCAN is usually too narrow, so it needn't be nearer the real one than the gap without.", "r²SCAN can choose the wrong magnetic order, or give one to a crystal that really has none."], "structure": {"cell": {"a": 5.792, "c": 15.592}, "sites": [["Pb", "3a", 0, 0, 0], ["Cd", "3a", 0, 0, 0.2118], ["Cd", "3a", 0, 0, 0.7259], ["Np", "3a", 0, 0, 0.5154], ["O", "9b", 0.0318, 0.3511, 0.1135], ["O", "9b", 0.0609, 0.6782, 0.2667]], "relaxed_in": "r²SCAN", "before_relaxation": {"source": "a calculated one from the Alexandria database", "space_group": "R3", "cell": {"a": 5.851, "c": 15.827}, "sites": [["Pb", "3a", 0, 0, 0], ["Cd", "3a", 0, 0, 0.2115], ["Cd", "3a", 0, 0, 0.7252], ["Np", "3a", 0, 0, 0.5141], ["O", "9b", 0.0352, 0.3538, 0.1118], ["O", "9b", 0.0575, 0.673, 0.2643]]}}, "values": {"formation_energy_eV_per_atom": -1.956, "energy_above_hull_meV_per_atom": 52, "cohesive_energy_eV_per_atom": 4.59, "band_gap_eV": 1.97, "gap_is_direct": false, "least_direct_gap_eV": 1.99, "density_g_per_cm3": 8.41, "volume_Å3_per_atom": 15.1, "magnetic_order": "antiferromagnetic", "kind_of_order_is_decided_in_this_method": true, "net_moment_μB_per_formula_unit": 0.0, "formation_energy_with_spin_orbit_eV_per_atom": -1.95, "band_gap_with_spin_orbit_eV": 1.73, "dimensions_of_bonding": 3, "is_polar": true, "nearest_neighbours_Å": {"Np–O": 2.08, "Cd–O": 2.23, "Pb–O": 2.39}, "neighbours": {"Pb": "6 O (3 at 2.39 and 3 at 2.63 Å)", "Cd1": "6 O (3 at 2.23 and 3 at 2.48 Å) [CdO₆ octahedron, uneven bonds, angles 75 to 106°]", "Cd2": "6 O (3 at 2.23 and 3 at 2.54 Å) [CdO₆ octahedron, uneven bonds, angles 67 to 107°]", "Np": "6 O at 2.08 Å [NpO₆ octahedron, angles 84 to 96°]", "O1": "1 Np at 2.08 Å, 2 Cd at 2.23 and 2.48 Å and 1 Pb at 2.63 Å", "O2": "1 Np at 2.08 Å, 2 Cd at 2.23 and 2.54 Å and 1 Pb at 2.39 Å"}, "shortest_distances_of_other_pairs_Å": {"Cd–Np": 3.28, "Pb–Cd": 3.3}, "lowest_mixture_of_other_formulas": [{"formula": "PbNpO4", "space_group": "Pbcm", "share_of_atoms": 0.6, "formation_energy_eV_per_atom": -2.509, "structure_is_by_analogy": true}, {"formula": "CdO", "space_group": "Fm-3m", "share_of_atoms": 0.4, "formation_energy_eV_per_atom": -1.257, "structure_is_from": "the Materials Project"}], "energy_above_that_mixture_meV_per_atom": 52}, "notes_on_the_results": {"notes": ["The lowest orders that were compared lie within 1 meV per magnetic atom of each other, so in this method the crystal would order only below about 10 K, if at all, unless other pairs of spins couple more strongly.", "Through its 6 O, Pb shares a face with 1 Cd, edges with 3 Cd, and corners with 3 Cd and 6 Np. Through its 6 O, Cd1 shares a face with 1 Pb, edges with 3 Np, and corners with 3 Pb and 6 Cd (Cd–O–Cd 121 to 133°). Through its 6 O, Cd2 shares a face with 1 Np, edges with 3 Pb, and corners with 6 Cd (Cd–O–Cd 121 to 133°) and 3 Np. Through its 6 O, Np shares a face with 1 Cd, edges with 3 Cd, and corners with 6 Pb and 3 Cd."]}, "run_times": {"relaxation_and_ground_state": ["The learned potential PET-OMat, first guess at the structure, which DFT may not use (10 atoms): 7 s on 4 vCPUs (AMD EPYC).", "r²SCAN single point, 5 runs: from 5 s (10 atoms, 50 k-points, light settings) to 41 s (20 atoms, 25 k-points, spin-polarised, light settings) on 4 vCPUs (Intel Xeon), summing to 2.0 min.", "r²SCAN single point, 9 runs (spin-polarised): from 13 s (20 atoms, 32 k-points, light settings) to 3.1 min (20 atoms, 200 k-points) on 16 vCPUs, summing to 6.5 min.", "r²SCAN relaxation (10 atoms, 4×4×4 k-mesh, spin-polarised, 7 steps): 26 s on 16 vCPUs (Intel Xeon).", "r²SCAN single point with band energies, 4 runs (20 atoms, spin-polarised): from 45 s (24 k-points, bands at 13 k-points) to 5.0 min (200 k-points, bands at 51 k-points) on 16 vCPUs (Intel Xeon), summing to 12 min.", "r²SCAN+SOC single point with band energies, 2 runs (20 atoms, 24 k-points): 2.4 min (bands at 13 k-points) and 29 min (with a search for the band edges over many further k-points) on 16 vCPUs (Intel Xeon).", "Together these used 14 vCPU-hours."]}}